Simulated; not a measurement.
{"formula": "Mg(BH4)2", "space_group": "P4_2nm", "property": "elastic stiffness", "method": {"name": "r²SCAN, from the stresses under small strains with the atoms relaxed, at 0 K", "program": "dft", "known_error": "In our tests of r²SCAN on semiconductors and insulators without moments, the bulk modulus was typically 6% from the measured one (167 crystals), and the shear modulus 4%, mostly too high (57)."}, "notes": ["The remaining notes are on the crystal's structure and ground state.", "The gap in r²SCAN is typically 20 to 30% too narrow, by our tests."], "caution": "Some of these results are doubtful; see the notes after them.", "structure": {"cell": {"a": 5.79, "c": 5.61}, "sites": [["Mg", "2a", 0, 0, 0], ["B", "4c", 0.2358, 0.2358, 0.2617], ["H", "4c", 0.2253, 0.2253, 0.4759], ["H", "4c", 0.3751, 0.3751, 0.185], ["H", "8d", 0.0476, 0.2986, 0.1888]], "relaxed_in": "r²SCAN", "starting_structure": "a calculated one from the Materials Project"}, "values": {"bulk_modulus_GPa": null, "shear_modulus_GPa": null, "young_modulus_GPa": null, "poisson_ratio": null, "elastically_stable": null, "elastic_constants_GPa": null, "density_g_per_cm3": 0.95}, "measured": ["Measured: density 0.987 g/cm³ (δ)."], "ground_state": {"method": "r²SCAN", "program": "dft", "energy_above_hull_meV_per_atom": 31, "magnetic_order": "none"}, "notes_on_the_results": {"notes": ["A strain of about 1% moves atoms by up to 1.31 Å, and that cell ends about 16 meV per atom below the relaxed crystal. So the crystal is unstable, or only a small barrier keeps it from a lower structure, and there are no reliable elastic constants. Atoms of the site H1, counting that element's sites in the structure's order, move furthest, one of them roughly along [10−1], under the strain ε₂ = −1%, ε₅ = +1.5% (x along a and y in the plane of a and b).", "A linear fit to the stresses all the same gives, in GPa, C₁₁ = 36.5, C₁₂ = 25.6, C₁₃ = 25.5, C₃₃ = 33.6, C₄₄ = 13.7, C₆₆ = 20.3 (atoms relaxed under strains of about 1%, x along a and y in the plane of a and b). Hill's mean of those gives a bulk modulus of 28.8 GPa and a shear modulus of 9.9 GPa. These numbers may be far off, and don't count as results.", "That fit includes the lower structure's stress, so its numbers aren't this crystal's.", "The remaining notes are on the crystal's structure and ground state.", "The crystal lies 31 meV per atom above another structure of this formula, one from the Materials Project in space group I-4m2."]}, "run_times": {"this_property": ["r²SCAN relaxation in a fixed cell for the elastic constants, 4 runs (22 atoms, 5×5×5 k-mesh): from 12 s (5 steps) to 26 s (10 steps) on 16 vCPUs (AMD EPYC), summing to 75 s."]}}